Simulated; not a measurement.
{"material": "P-6m2 WN(10-12) on C2/c Cu₆Sn₅(110)", "family": "joints between two conductors", "design": {"substrate": "Cu6Sn5", "film": "WN", "fit": 1}, "method": "One abrupt interface between two stoichiometric slabs in vacuum, at 0 K, with the film strained to the substrate. Indices are on the axes of each space group's standard setting. Each crystal was relaxed beforehand in r²SCAN+rVV10 in VASP. The learned potential PET-MAD ranked its faces and endings, and with D3 chose the arrangement, and but for magnetic metals and some other magnets set the film's thinning and inner displacements and each slab's far face, which DFT holds as they are. r²SCAN+rVV10 in our DFT code (PAW, 480 eV, dipole correction) relaxed up to 6 Å on each side of the interface, and the same atoms of each slab alone, for up to three pairs of endings. The values are those of the pair with the highest work of separation less the cost of its two cuts, which is the potential's less what the bare slabs gain in DFT.", "check_against_measurements": {"summary": "The works were compared with published values for 30 pairs. The 6 pairs of solid elements, whose values rest on estimated surface energies, were 0.27 J/m² off (root mean square), but the 24 of a metal on a carbide, nitride or boride, mostly measured as liquid drops and then raised by 28% (the median by which the solid metals' calculated surface energies exceed their liquids' measured surface tensions), were 1.3 J/m² too high on average, and their differences hardly beat predicting none (1.15 against 1.26 J/m²). The work functions of 41 faces, nearly all of elements, were 0.31 eV off, and 0.11 eV too low on average. Works between other compounds, and the distance, are unchecked. About a fifth of the library was added after this comparison: most of its magnets, ordered alloys and semimetals, every crystal of over 24 atoms, and those with Pr, Nd or a noble gas.", "properties": {"work of separation": {"bar": "missed, with an error in a change of 1.18 J/m², against a bar of 0.45 and 1.44 for predicting no change", "least_change_taken_as_resolved": "1.45 J/m²"}, "contact potential": {"bar": "missed, with an error in a change of 0.41 eV, against a bar of 0.30 and 0.82 for predicting no change", "least_change_taken_as_resolved": "0.45 eV"}}}, "warnings": ["Nothing tests how far the two crystals would react in time, or whether this interface could be grown. Other faces, endings or oxygen contents can give very different values."], "caution": "Some of these results are doubtful; see the notes after them.", "substrate": {"formula": "Cu6Sn5", "space_group": "C2/c", "lattice_lengths_A": [10.944, 7.237, 9.824], "face": "(110)", "cells_in_the_ending": 1, "outer_planes_before_relaxing": "Cu₂, Sn at 0.3 Å, Cu₂Sn₂ at 1.3 Å, Cu at 1.6 Å", "on_the_relaxed_bare_face": "each element's outermost atom lies at a depth of 0.0 Å for Sn and 0.9 Å for Cu", "bare_work_function_eV": 4.43}, "film": {"formula": "WN", "space_group": "P-6m2", "lattice_lengths_A": [2.845, 2.845, 2.888], "face": "(10-12)", "cells_in_the_ending": 1, "outer_planes_before_relaxing": "W, N at 0.8 Å, W at 1.2 Å, N at 2.1 Å", "on_the_relaxed_bare_face": "each element's outermost atom lies at a depth of 0.0 Å for W and 0.6 Å for N", "note": "The lattice lengths are the unstrained crystal's, and the bare levels the strained film's.", "bare_work_function_eV": 4.38}, "fit": "4 cells of WN(10-12) on 1 of Cu₆Sn₅(110), with [22-4-3] along [1-10], in 63.9 Å² and 124 atoms; the film is strained by +2.9% and −4.3% in the plane and +0.7% along its normal", "values": {"work_of_separation_J_per_m2": 3.06, "shortest_distance_across_A": 2.13, "contact_potential_eV": -0.05}, "standard_errors": {"work_of_separation_J_per_m2": 0.01, "contact_potential_eV": 0.01, "shortest_distance_across_A": 0.24}, "definitions": {"work_of_separation_J_per_m2": "The energy to part the interface into two relaxed slabs, with the film still strained.", "shortest_distance_across_A": "The shortest distance between an atom of the substrate and one of the film.", "contact_potential_eV": "The film's work function less the substrate's, on the bare faces that join.", "standard_errors": "Rough allowances for tied endings, a field in a slab, charge in r²SCAN's bands or a semimetal's gap on the k-mesh. They aren't statistical, and leave out the method's own error."}, "search": ["the learned potential PET-MAD, with D3's dispersion, relaxed 48 placings of 3 pairs of endings, and has a work of separation of 3.47 J/m² for this one", "Cu₆Sn₅ ends, before relaxing and in one cell of its face, in Cu₂, Sn at 0.3 Å, Cu₂Sn₂ at 1.3 Å, Cu at 1.6 Å", "WN ends, before relaxing and in one cell of its face, in W, N at 0.8 Å, W at 1.2 Å, N at 2.1 Å"], "other_endings": ["in the same DFT with Cu₆Sn₅ ending in CuSn, Cu₂Sn₂ at 1.0 Å, Cu at 1.3 Å, Sn at 1.9 Å (the cut goes through a plane of Cu₂Sn, and leaves it partly filled, with CuSn), which ranks 0.16 J/m² behind: contact potential −0.07 eV and work of separation 3.05 J/m², with a bare work function of 4.45 eV for Cu₆Sn₅ and W–Cu nearest across (its joined cell's furthest atom, of Cu, moved 2.10 Å; less sure, for a rearranged joined cell)", "in the same DFT with Cu₆Sn₅ ending in Sn, CuSn at 0.7 Å, CuSn at 1.1 Å, Cu₂Sn₂ at 2.1 Å, which ranks 0.57 J/m² behind: contact potential −0.03 eV and work of separation 2.63 J/m², with a bare work function of 4.41 eV for Cu₆Sn₅ and W–Cu nearest across (its joined cell's furthest atom, of Sn, moved 0.95 Å)", "another pair of endings ties with the first, in this ranking or in the potential's alone, so its values could have come first"], "bonding": "shortest distance across 2.13 Å (N–Cu, the film's atom first); contacts within 1.17 times their covalent radii and 0.7 Å of both atoms' shortest: N–Cu 1.6 per nm² at 2.13 Å, W–Cu 18.8 per nm² at 2.58–2.88 Å, W–Sn 14.1 per nm² at 2.70–3.11 Å", "structure": {"cell_A": [[6.56, 0.0, 0.0], [1.225, 9.747, 0.0], [0.0, 0.0, 38.4]], "symbols": "Sn Sn Cu Cu Sn Sn Sn Cu Cu Cu Sn Cu Cu Sn Cu Cu Cu Sn Sn Sn Cu Cu Sn Sn Cu Cu Sn Sn Sn Cu Cu Cu Sn Cu Cu Sn Cu Cu Cu Sn Sn Sn Cu Cu N W N W N W N W N W N W N W N W N W N W N W N W N W N W N W N W N W N W N W N W N W N W N W N W N W N W N W N W N W N W N W N W N W N W N W N W N W N W N W N W", "substrate_atoms": 44, "positions_from_the_learned_potential_A": [[1.66, 4.54, 7.1], [4.82, 3.84, 7.49], [1.3, 7.02, 8.0], [0.53, 2.31, 8.06], [2.75, 0.71, 7.99], [7.62, 9.49, 8.71], [5.47, 6.55, 8.81], [3.31, 8.09, 9.1], [2.68, 3.14, 9.18], [4.9, 1.82, 9.25], [2.25, 5.66, 9.94], [5.26, 9.21, 10.16], [4.62, 4.33, 10.26], [0.39, 3.03, 10.61], [4.3, 6.9, 11.2], [6.51, 5.58, 11.34], [5.88, 0.63, 11.39], [3.5, 1.97, 11.43], [2.85, 9.1, 11.56], [6.37, 8.04, 12.44], [2.03, 6.54, 12.47], [1.22, 1.69, 12.76], [4.27, 4.88, 12.9], [0.88, 4.37, 13.56], [3.96, 7.54, 13.68], [3.13, 2.8, 14.07], [5.38, 1.35, 13.97], [2.43, 0.23, 14.69], [1.67, 7.14, 15.05], [5.93, 8.65, 14.86], [5.08, 3.74, 15.29], [0.95, 2.38, 15.27], [4.82, 6.42, 15.94], [0.13, 0.04, 15.97], [7.09, 4.75, 16.16], [2.8, 3.86, 17.05], [5.17, 4.83, 17.95], [7.31, 6.65, 17.51], [2.13, 1.0, 17.23], [6.45, 2.49, 17.65], [5.75, 9.15, 17.31], [2.15, 8.68, 18.23], [3.29, 6.29, 18.33], [4.14, 1.96, 18.23], [0.96, 1.89, 31.3], [0.58, 0.13, 30.57], [6.44, 9.03, 30.15], [5.84, 7.18, 29.53], [6.48, 1.39, 28.94], [7.06, 9.29, 28.17], [5.14, 8.39, 27.83], [3.16, 9.0, 26.96], [5.18, 0.78, 26.53], [5.74, 8.69, 25.71], [1.22, 0.48, 25.29], [1.81, 8.39, 24.47], [3.85, 0.2, 24.06], [1.86, 0.8, 23.23], [7.67, 9.64, 22.83], [7.02, 7.79, 22.01], [1.22, 2.04, 21.61], [0.53, 0.21, 20.75], [6.41, 9.06, 20.45], [5.71, 7.18, 19.52], [6.18, 4.32, 31.3], [5.81, 2.56, 30.57], [3.88, 1.72, 30.15], [4.51, 9.62, 29.53], [5.15, 3.82, 28.94], [4.5, 1.98, 28.17], [2.59, 1.08, 27.83], [0.61, 1.69, 26.96], [3.85, 3.22, 26.53], [3.18, 1.38, 25.71], [6.45, 2.92, 25.29], [5.82, 1.09, 24.48], [2.53, 2.63, 24.07], [0.51, 3.23, 23.19], [5.14, 2.35, 22.81], [4.5, 0.5, 22.01], [6.44, 4.46, 21.52], [5.8, 2.67, 20.57], [3.9, 1.76, 20.42], [4.39, 9.63, 19.6], [4.85, 6.76, 31.3], [4.47, 5.0, 30.57], [2.54, 4.16, 30.15], [1.95, 2.31, 29.53], [3.82, 6.26, 28.94], [3.16, 4.41, 28.17], [1.25, 3.52, 27.83], [5.83, 4.12, 26.96], [2.51, 5.66, 26.53], [1.85, 3.81, 25.71], [5.12, 5.36, 25.29], [4.49, 3.52, 24.48], [1.18, 5.06, 24.05], [5.75, 5.64, 23.19], [3.81, 4.77, 22.84], [3.18, 2.93, 22.01], [5.09, 6.9, 21.6], [4.47, 5.11, 20.61], [2.6, 4.19, 20.43], [1.88, 2.35, 19.58], [3.51, 9.2, 31.3], [3.14, 7.44, 30.57], [1.21, 6.6, 30.15], [0.62, 4.74, 29.53], [2.48, 8.7, 28.94], [1.83, 6.85, 28.17], [6.48, 5.96, 27.83], [4.5, 6.56, 26.96], [1.18, 8.1, 26.53], [7.08, 6.25, 25.71], [3.78, 7.79, 25.29], [3.15, 5.96, 24.48], [6.4, 7.49, 24.05], [4.41, 8.1, 23.23], [2.46, 7.2, 22.84], [1.83, 5.35, 22.01], [3.75, 9.35, 21.62], [3.08, 7.52, 20.71], [1.2, 6.61, 20.48], [0.69, 4.77, 19.49]], "relaxed_positions_A": [[1.66, 4.54, 7.1], [4.82, 3.84, 7.49], [1.3, 7.02, 8.0], [0.53, 2.31, 8.06], [2.75, 0.71, 7.99], [7.62, 9.49, 8.71], [5.47, 6.55, 8.81], [3.31, 8.09, 9.1], [2.68, 3.14, 9.18], [4.9, 1.82, 9.25], [2.25, 5.66, 9.94], [5.26, 9.21, 10.16], [4.62, 4.33, 10.26], [0.39, 3.03, 10.61], [4.3, 6.9, 11.2], [6.51, 5.58, 11.34], [5.88, 0.63, 11.39], [3.5, 1.97, 11.43], [2.85, 9.1, 11.56], [6.37, 8.04, 12.44], [2.03, 6.54, 12.47], [1.22, 1.69, 12.76], [4.27, 4.88, 12.9], [0.9, 4.37, 13.53], [3.96, 7.53, 13.71], [3.14, 2.81, 14.07], [5.39, 1.36, 13.97], [2.43, 0.24, 14.71], [1.66, 7.19, 15.07], [5.93, 8.67, 14.85], [5.09, 3.73, 15.31], [0.98, 2.39, 15.28], [4.91, 6.43, 15.95], [0.12, 0.08, 15.98], [7.12, 4.76, 16.12], [2.79, 3.85, 17.07], [5.17, 4.79, 17.94], [7.38, 6.56, 17.56], [2.14, 1.0, 17.29], [6.46, 2.49, 17.65], [5.74, 9.18, 17.31], [2.14, 8.65, 18.24], [3.33, 6.29, 18.36], [4.15, 2.01, 18.32], [0.98, 1.85, 31.35], [0.6, 0.08, 30.61], [6.46, 8.99, 30.19], [5.86, 7.14, 29.57], [6.5, 1.34, 28.98], [7.08, 9.25, 28.21], [5.16, 8.35, 27.88], [3.19, 8.96, 27.0], [5.2, 0.74, 26.57], [5.76, 8.64, 25.76], [1.25, 0.44, 25.34], [1.82, 8.36, 24.5], [3.83, 0.17, 24.06], [1.82, 0.77, 23.26], [7.65, 9.61, 22.83], [7.01, 7.76, 22.02], [1.16, 2.02, 21.59], [0.49, 0.16, 20.78], [6.38, 9.02, 20.45], [5.73, 7.12, 19.55], [6.2, 4.28, 31.35], [5.83, 2.52, 30.61], [3.9, 1.68, 30.19], [4.53, 9.57, 29.57], [5.17, 3.78, 28.98], [4.52, 1.94, 28.21], [2.61, 1.04, 27.88], [0.63, 1.65, 27.0], [3.87, 3.18, 26.57], [3.2, 1.33, 25.76], [6.47, 2.88, 25.34], [5.84, 1.06, 24.5], [2.53, 2.6, 24.08], [0.47, 3.19, 23.23], [5.12, 2.34, 22.72], [4.49, 0.48, 22.01], [6.39, 4.44, 21.5], [5.76, 2.63, 20.63], [3.85, 1.72, 20.41], [4.39, 9.6, 19.61], [4.87, 6.72, 31.35], [4.49, 4.96, 30.61], [2.57, 4.12, 30.19], [1.97, 2.26, 29.57], [3.84, 6.22, 28.98], [3.18, 4.37, 28.21], [1.27, 3.48, 27.88], [5.85, 4.08, 27.0], [2.53, 5.62, 26.57], [1.87, 3.77, 25.76], [5.14, 5.31, 25.34], [4.53, 3.48, 24.48], [1.13, 5.03, 24.05], [5.7, 5.62, 23.21], [3.78, 4.76, 22.81], [3.17, 2.91, 22.01], [5.06, 6.88, 21.58], [4.45, 5.08, 20.61], [2.57, 4.16, 20.43], [1.86, 2.31, 19.61], [3.53, 9.16, 31.35], [3.16, 7.39, 30.61], [1.23, 6.56, 30.19], [0.64, 4.7, 29.57], [2.5, 8.65, 28.98], [1.85, 6.81, 28.21], [6.5, 5.91, 27.88], [4.52, 6.52, 27.0], [1.2, 8.05, 26.57], [7.1, 6.21, 25.76], [3.8, 7.75, 25.34], [3.16, 5.92, 24.51], [6.37, 7.46, 24.06], [4.38, 8.06, 23.25], [2.43, 7.18, 22.83], [1.82, 5.33, 22.02], [3.72, 9.31, 21.61], [3.03, 7.49, 20.74], [1.16, 6.58, 20.48], [0.65, 4.74, 19.52]], "largest_force_eV_per_A": 0.055}, "notes_on_the_results": {"warnings": ["The joined cell has rearranged, moving an atom of Cu in Cu₆Sn₅ by 3.2 Å, and another search could end elsewhere.", "Alone, the slab of Cu₆Sn₅ has rearranged, moving an atom of Cu by 3.1 Å. Its bare levels are that slab's, and the work is measured against it."]}, "run_times": ["structure search with the learned potential PET-MAD and D3 (124 atoms): 322 s on 16 vCPUs (AMD EPYC).", "r²SCAN+rVV10 relaxation of a slab in our DFT code, 7 runs (44 to 124 atoms): 86 to 888 s each on 16 vCPUs (AMD EPYC, Intel Xeon).", "r²SCAN+rVV10 single point of a slab in our DFT code, 7 runs (44 to 124 atoms): 74 to 567 s each on 16 vCPUs (AMD EPYC, Intel Xeon)."]}